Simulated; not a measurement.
{"formula": "Li", "space_group": "Im-3m", "property": "relaxed structure and ground state", "method": {"name": "rev-vdW-DF2", "program": "VASP 6.6.1", "in_general": "The crystal is relaxed with density functional theory in VASP, a plane-wave PAW code, using rev-vdW-DF2, a nonlocal van der Waals functional, with spin. DFT starts from a learned potential's guess (PET-MAD or PET-OMat) where that lies near the starting structure, and from the starting structure too where the guess goes far. A few collinear magnetic orders are tried wherever a moment survives, and the relaxation keeps the starting symmetry unless such an order lowers it. All this is at 0 K, for perfectly ordered crystals, without zero-point energy, spin–orbit coupling or a Hubbard U. VASP gives the energies, forces and stresses, and our own optimiser moves the atoms and the cell, with the stress corrected for the finite cutoff."}, "values": {"volume_Å3_per_atom": 20.18, "density_g_per_cm3": 0.57, "formation_energy_eV_per_atom": 0.0, "band_gap_eV": 0.0, "magnetic_order": "none"}, "structure": {"cell": {"a": 3.43}, "sites": [["Li", "2a", 0, 0, 0]], "relaxed_in": "rev-vdW-DF2", "starting_structure": "a measured one from the Crystallography Open Database", "before_relaxation": {"space_group": "Im-3m", "cell": {"a": 3.509}, "sites": [["Li", "2a", 0, 0, 0]]}}, "measured": ["Measured at 293 K: a = 3.509 Å (Covington and Montgomery, The Journal of Chemical Physics, 1957; COD 9012448). The relaxed volume is 6.6% smaller."], "notes_on_the_results": {"notes": ["Relaxed Li: space group Im-3m, 1 atom in the primitive cell, 20.18 Å³ per atom, 0.57 g/cm³", "Neighbours: Li has 14 Li (8 at 2.97 and 6 at 3.43 Å).", "Formation energy: 0.000 eV per atom, from bcc Li (space group Im-3m).", "Magnetism: no moments survive from a start with parallel spins. The first, coarse run had moments, which died in the relaxation.", "Band gap (rev-vdW-DF2): none, so it is a metal. The density of states at the Fermi level, averaged over about 0.1 eV, is 0.48 per eV per atom."]}, "run_times": {"this_calculation": ["VASP, rev-vdW-DF2 single point (1 atom, 6×6×6 k-mesh, spin-polarised, light settings): 7 s on 16 vCPUs (AMD EPYC).", "The learned potential PET-OMat, finite-difference Hessian to precondition DFT's relaxation, 3 runs (1 atom): 7 to 8 s each on 4 vCPUs (AMD EPYC), summing to 23 s.", "VASP, rev-vdW-DF2 relaxation, 3 runs (1 atom): from 28 s (18×18×18 k-mesh, 3 steps) to 40 s (13×13×13 k-mesh, spin-polarised, 4 steps) on 16 vCPUs (AMD EPYC), summing to 97 s.", "VASP, rev-vdW-DF2 single point with band energies (1 atom, 13×13×13 k-mesh, bands at 198 k-points): 14 s on 16 vCPUs (Intel Xeon).", "Together these used 33 vCPU-minutes."]}}